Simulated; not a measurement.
{"formula": "KCrP2Se2S5", "space_group": "C2", "property": "orbital make-up of the electronic states", "method": {"name": "r²SCAN+rVV10, with Löwdin's projections of the states", "program": "our DFT code", "known_error": "In our tests on 61 crystals, our DFT code and VASP agreed within 0.05 eV on a centre and 1 point on a share nine times in ten, but another choice of orbitals often changes a share by 10 to 60% of itself, and typically moves a centre by 0.1 eV, or by 0.3 for an early metal's d and 0.7 for a metal's p."}, "notes": ["Our DFT code projects the states on free atoms' orbitals, made orthogonal by Löwdin's method, and our own script averages over energy, so counts and shares are approximate.", "A shell's centre is the mean energy of the middle 80% of its filled states, over all its element's atoms, and its marks are the means around their 10% and 90% points. Its count includes its share of the bonds, so a formally empty shell has one too.", "Energies are from the valence-band top, and states are counted down to −17 eV. A shell may have gaps between its marks, so its centre is a mean and needn't be a level. Weight in a distant band can pull a mark far out, and the centre too.", "The shares of the highest filled and the lowest empty state are means over any states that are degenerate with them. Those within 0.3 eV can differ, since a flatter band nearby can outweigh that state.", "The rest of the states lies in shells that aren't named, such as most elements' outer s, or in no orbital, as between the atoms. Most metals' empty p shells aren't projected on, so their neighbours' counts and shares take in part of that weight.", "These states are calculated without spin–orbit coupling, which would split Se 4p.", "The remaining notes are on the crystal's structure and ground state.", "Without a U, the gap in r²SCAN+rVV10 of a compound with moments on an open d shell can be several times too narrow.", "r²SCAN+rVV10 can choose the wrong magnetic order, or give one to a crystal that really has none."], "structure": {"cell": {"a": 8.67, "b": 9.684, "c": 6.372, "beta": 100.77}, "sites": [["K", "2a", 0, 0, 0], ["Cr", "2b", 0, 0.4454, 0.5], ["P", "4c", 0.2027, 0.7879, 0.5789], ["Se", "4c", 0.1894, 0.2675, 0.7024], ["S", "2b", 0, 0.9179, 0.5], ["S", "4c", 0.1532, 0.4162, 0.2241], ["S", "4c", 0.1534, 0.6164, 0.7331]], "relaxed_in": "r²SCAN+rVV10", "starting_structure": "a calculated one from the Open Quantum Materials Database"}, "values": {"filled_shells": {"K 3p": {"electrons_per_atom": 6.0, "centre_eV": -13.32, "lower_mark_eV": -13.5, "upper_mark_eV": -13.1}, "Cr 3d": {"electrons_per_atom": 4.7, "centre_eV": -1.82, "lower_mark_eV": -4.7, "upper_mark_eV": -0.4}, "P 3p": {"electrons_per_atom": 2.9, "centre_eV": null, "lower_mark_eV": null, "upper_mark_eV": -3.7}, "Se 4p": {"electrons_per_atom": 4.5, "centre_eV": -2.05, "lower_mark_eV": -5.6, "upper_mark_eV": -0.3}, "S 3p": {"electrons_per_atom": 4.6, "centre_eV": -2.83, "lower_mark_eV": -6.5, "upper_mark_eV": -0.7}}, "shares_within_0.3_eV_of_the_valence_band_top_percent": {"Se 4p": 39, "S 3p": 38, "Cr 3d": 20, "P 3p": 1, "the rest": 3}, "shares_within_0.3_eV_of_the_conduction_band_bottom_percent": {"Cr 3d": 48, "S 3p": 20, "Se 4p": 16, "P 3p": 4, "the rest": 11}, "shares_of_the_highest_filled_state_percent": {"S 3p": 46, "Se 4p": 36, "Cr 3d": 16, "the rest": 2}, "shares_of_the_lowest_empty_state_percent": {"Cr 3d": 51, "S 3p": 18, "Se 4p": 17, "P 3p": 5, "the rest": 10}}, "ground_state": {"method": "r²SCAN+rVV10", "program": "our DFT code", "energy_above_hull_meV_per_atom": 2, "magnetic_order": "antiferromagnetic"}, "notes_on_the_results": {"notes": ["Part of P 3p lies far down, among the s bands, which pull its lower mark down to −13.3 eV, and can pull its centre too, which comes out at −7.57 eV, so neither is given as a value.", "The highest energy at which K 3p holds most of the states is −13.20 eV, with no empty range between that and the next filled states."]}, "run_times": {"this_property": ["Our DFT code, r²SCAN+rVV10 single point with density of states (22 atoms, 36 k-points, 378-point k-mesh for the density of states, spin-polarised): 2.1 min on 16 vCPUs (Intel Xeon)."]}}